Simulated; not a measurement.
{"formula": "Y3Rh2IrIn3", "space_group": "P-62m", "property": "optical response and colour of a metal", "method": {"name": "r²SCAN", "program": "dft", "known_error": "In our tests on 21 metals, its reflectance near 633 nm missed the measured one by 4 percentage points in the median, but by 19 to 28 in copper, TiN and AuAl₂, and in an earlier test by 38 in VN."}, "notes": ["The spectrum is that of independent particles, without local fields or spin–orbit coupling. The free electrons' damping isn't calculated, but taken as 0.1 eV. The transitions between bands are smeared by 0.1 eV, and their lifetimes, which would smooth peaks and dips, are left out.", "A reflectance is a flat surface's at normal incidence, and the colour is that of its mirror reflection in daylight. They and ε are means over polarisations. The film is free-standing and has that mean ε, and the sunlight is AM1.5G. The sphere is far smaller than the wavelength, and a value for a range is a mean over photon energy. The dip is the lowest clear local minimum from 390 to 750 nm, and its place is only rough.", "The lowest plasmon is taken as the first energy at which ε₁ rises through zero with an ε₂ under 2, or under 5 if that zero is sharp. The strongest peak of energy loss can lie far higher. Over 8 eV ε₁ often grazes zero, so the plasmon can be many eV wide, and another zero could have counted. Its energy hasn't been tested against measurement."], "structure": {"cell": {"a": 7.463, "c": 3.964}, "sites": [["Y", "3f", 0.4041, 0, 0], ["Rh", "2d", "1/3", "2/3", 0.5], ["Ir", "1a", 0, 0, 0], ["In", "3g", 0.7427, 0, 0.5]], "relaxed_in": "r²SCAN", "starting_structure": "a calculated one from the Open Quantum Materials Database"}, "values": {"unscreened_plasma_energy_of_free_electrons_eV": 3.31, "least_unscreened_plasma_energy_over_polarisations_eV": 2.79, "polarisation_of_plasmon_and_onset": "along c", "lowest_plasmon_eV": 13.3, "interband_onset_eV": null, "reflectance_percent": {"450 nm": 53, "550 nm": 47, "633 nm": 45, "650 nm": 46}, "permittivity_at_633_nm": {"ε1": 0.84, "ε2": 13}, "dip_in_reflectance": {"wavelength_nm": 600, "reflectance_percent": 44}, "interband_ε2": {"0.5 eV": 84, "0.75 eV": 68, "1 eV": 36, "1.25 eV": 29, "1.5 eV": 19, "2 eV": 13, "3 eV": 14, "5 eV": 7.9}, "colour_CIELAB": {"L*": 74, "a*": -1, "b*": -5, "C*": 6}, "sunlight_absorbed_by_an_opaque_piece_percent": 41, "daylight_through_a_10_nm_film_percent": 28, "width_of_hyperbolic_range_eV": 0.0, "absorption_of_a_small_sphere_in_water_um2_per_um3": {"400 to 700 nm": 16, "700 to 1350 nm": 6.3}, "mean_interband_ε2_from_800_to_2500_nm": 45}, "ground_state": {"method": "r²SCAN", "program": "dft", "energy_above_hull_meV_per_atom": 21, "magnetic_order": "none"}, "notes_on_the_results": {"notes": ["The free electrons' plasma energy is 3.31 eV (2.8 across c and 4.2 along c). The plasmon is given for light polarised along c, where the crystal conducts best. That polarisation's ε₁ first rises through zero at 1.90 eV, but with an ε₂ of 18 that is too damped to count as a plasmon. The lowest zero that is sharp, or has little loss, is the plasmon at 13.30 eV.", "Up to 8 eV, the mean ε₂ of the transitions between bands has a local peak of 18 at 2.4 eV. For light polarised along c, the ε₂ of the transitions between bands is already over 1 at 0.3 eV, the lowest energy that is looked at, so no onset is given. A clear window, in which it stays under 1 just above the plasmon, is looked for only where the plasmon lies under 5 eV.", "At 633 nm, depending on the polarisation, it reflects 42% across c and 51% along c, a contrast of 8 points by the unrounded values.", "Between 0.5 and 5 eV, a small sphere of it in water absorbs with its most prominent peak at 1.84 eV, where its cross-section for each volume is 15 μm² per μm³ and ε is −1.8 + 11i for the polarisation that absorbs most. By 5 eV that cross-section has risen further, to 65. The sphere's plasmon needs ε₁ near −3.5 and a small ε₂.", "From 2.39 eV to 2.74 eV, ε₁ is negative for one polarisation and positive for another, and that is the widest of several such stretches. But to count as hyperbolic it has to be larger in size than ε₂ in both, and no such range is 0.05 eV wide. Within that stretch it comes nearest at 2.64 eV, where ε is 1.9 + 16i across c and −1.9 + 16i along c."]}, "run_times": {"this_property": ["r²SCAN single point with independent-particle optics (9 atoms, 396 k-points, 148 bands, k·p interpolation between the k-points): 99 s on 4 vCPUs (AMD EPYC)."]}}